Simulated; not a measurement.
{"material": "P6₂22 NbGe₂(10-10) on Fm-3m ScSb(100)", "family": "joints between two conductors", "design": {"substrate": "ScSb", "film": "NbGe2", "fit": 1}, "method": "One abrupt interface between two stoichiometric slabs in vacuum, at 0 K, with the film strained to the substrate. Indices are on the axes of each space group's standard setting. Each crystal was relaxed beforehand in r²SCAN+rVV10 in VASP. The learned potential PET-MAD ranked its faces and endings, and with D3 chose the arrangement, and but for magnetic metals and some other magnets set the film's thinning and inner displacements and each slab's far face, which DFT holds as they are. r²SCAN+rVV10 in our DFT code (PAW, 480 eV, dipole correction) relaxed up to 6 Å on each side of the interface, and the same atoms of each slab alone, for up to three pairs of endings. The values are those of the pair with the highest work of separation less the cost of its two cuts, which is the potential's less what the bare slabs gain in DFT.", "check_against_measurements": {"summary": "The works were compared with published values for 30 pairs. The 6 pairs of solid elements, whose values rest on estimated surface energies, were 0.27 J/m² off (root mean square), but the 24 of a metal on a carbide, nitride or boride, mostly measured as liquid drops and then raised by 28% (the median by which the solid metals' calculated surface energies exceed their liquids' measured surface tensions), were 1.3 J/m² too high on average, and their differences hardly beat predicting none (1.15 against 1.26 J/m²). The work functions of 41 faces, nearly all of elements, were 0.31 eV off, and 0.11 eV too low on average. Works between other compounds, and the distance, are unchecked. About a fifth of the library was added after this comparison: most of its magnets, ordered alloys and semimetals, every crystal of over 24 atoms, and those with Pr, Nd or a noble gas.", "properties": {"work of separation": {"bar": "missed, with an error in a change of 1.18 J/m², against a bar of 0.45 and 1.44 for predicting no change", "least_change_taken_as_resolved": "1.45 J/m²"}, "contact potential": {"bar": "missed, with an error in a change of 0.41 eV, against a bar of 0.30 and 0.82 for predicting no change", "least_change_taken_as_resolved": "0.45 eV"}}}, "warnings": ["Nothing tests how far the two crystals would react in time, or whether this interface could be grown. Other faces, endings or oxygen contents can give very different values."], "substrate": {"formula": "ScSb", "space_group": "Fm-3m", "lattice_lengths_A": [5.872, 5.872, 5.872], "face": "(100)", "cells_in_the_ending": 1, "outer_planes_before_relaxing": "ScSb, ScSb at 2.9 Å", "on_the_relaxed_bare_face": "each element's outermost atom lies at a depth of 0.0 Å for Sb and 0.3 Å for Sc", "bare_work_function_eV": 4.3}, "film": {"formula": "NbGe2", "space_group": "P6_222", "lattice_lengths_A": [4.957, 4.957, 6.768], "face": "(10-10)", "cells_in_the_ending": 1, "outer_planes_before_relaxing": "Nb, Ge₂ at 0.7 Å, Ge at 1.4 Å, Nb₂ at 2.1 Å", "on_the_relaxed_bare_face": "each element's outermost atom lies at a depth of 0.0 Å for Nb and 0.2 Å for Ge", "note": "The lattice lengths are the unstrained crystal's, and the bare levels the strained film's.", "bare_work_function_eV": 3.83}, "fit": "3 cells of NbGe₂(10-10) on 6 of ScSb(100), with [1-21-3] along [011], in 103.4 Å² and 129 atoms; the film is strained by +4.3% and −1.5% in the plane and −0.4% along its normal", "values": {"work_of_separation_J_per_m2": 1.55, "shortest_distance_across_A": 2.88, "contact_potential_eV": -0.47}, "standard_errors": {}, "definitions": {"work_of_separation_J_per_m2": "The energy to part the interface into two relaxed slabs, with the film still strained.", "shortest_distance_across_A": "The shortest distance between an atom of the substrate and one of the film.", "contact_potential_eV": "The film's work function less the substrate's, on the bare faces that join."}, "search": ["the learned potential PET-MAD, with D3's dispersion, relaxed 32 placings of 2 pairs of endings, and has a work of separation of 1.77 J/m² for this one", "ScSb ends, before relaxing and in one cell of its face, in ScSb, ScSb at 2.9 Å", "NbGe₂ ends, before relaxing and in one cell of its face, in Nb, Ge₂ at 0.7 Å, Ge at 1.4 Å, Nb₂ at 2.1 Å", "NbGe₂ is chiral, and the search may have laid it in either hand"], "other_endings": ["in the same DFT with NbGe₂ ending in Ge₂, Ge at 0.7 Å, Nb₂ at 1.4 Å, Ge at 2.2 Å, which ranks 0.40 J/m² behind: contact potential +0.18 eV and work of separation 1.09 J/m², with a bare work function of 4.48 eV for NbGe₂ and Ge–Sb nearest across (its joined cell's furthest atom, of Ge, moved 0.35 Å)"], "bonding": "shortest distance across 2.88 Å (Nb–Sc, the film's atom first); contacts within 1.17 times their covalent radii and 0.7 Å of both atoms' shortest: Nb–Sc 3.9 per nm² at 2.88–3.27 Å, Ge–Sc 5.8 per nm² at 2.93–3.18 Å, Nb–Sb 5.8 per nm² at 2.93–3.13 Å", "structure": {"cell_A": [[8.304, 0.0, 0.0], [0.0, 12.456, 0.0], [0.0, 0.0, 38.4]], "symbols": "Sc Sb Sc Sb Sc Sb Sc Sb Sc Sb Sc Sb Sc Sb Sc Sb Sc Sb Sc Sb Sc Sb Sc Sb Sc Sb Sc Sb Sc Sb Sc Sb Sc Sb Sc Sb Sc Sb Sc Sb Sc Sb Sc Sb Sc Sb Sc Sb Ge Ge Ge Nb Nb Ge Ge Ge Nb Ge Ge Ge Nb Nb Ge Ge Ge Nb Ge Ge Ge Nb Nb Ge Ge Ge Nb Ge Ge Ge Nb Nb Ge Ge Ge Nb Ge Ge Ge Nb Nb Ge Ge Ge Nb Ge Ge Ge Nb Nb Ge Ge Ge Nb Ge Ge Ge Nb Nb Ge Ge Ge Nb Ge Ge Ge Nb Nb Ge Ge Ge Nb Ge Ge Ge Nb Nb Ge Ge Ge Nb", "substrate_atoms": 48, "positions_from_the_learned_potential_A": [[2.07, 2.08, 7.97], [8.3, 0.01, 7.67], [0.0, 0.0, 10.71], [2.08, 2.08, 10.8], [2.05, 2.03, 13.74], [8.26, 0.0, 13.61], [8.23, 0.03, 16.45], [2.03, 1.97, 16.72], [2.07, 6.24, 7.97], [8.3, 4.16, 7.67], [0.0, 4.15, 10.71], [2.08, 6.23, 10.8], [2.08, 6.22, 13.68], [8.3, 4.15, 13.72], [8.26, 4.14, 16.65], [2.08, 6.24, 16.62], [2.07, 10.39, 7.97], [8.3, 8.31, 7.67], [0.0, 8.31, 10.71], [2.08, 10.38, 10.8], [2.09, 10.43, 13.73], [0.01, 8.3, 13.58], [0.17, 8.32, 16.36], [2.1, 10.46, 16.72], [6.23, 2.08, 7.97], [4.15, 0.01, 7.67], [4.15, 0.0, 10.71], [6.23, 2.08, 10.8], [6.22, 2.12, 13.76], [4.19, 12.45, 13.61], [4.22, 12.42, 16.45], [6.11, 2.13, 16.84], [6.23, 6.24, 7.97], [4.15, 4.16, 7.67], [4.15, 4.15, 10.71], [6.23, 6.23, 10.8], [6.23, 6.22, 13.78], [4.14, 4.15, 13.58], [3.96, 4.12, 16.37], [6.22, 6.22, 16.92], [6.23, 10.39, 7.97], [4.15, 8.31, 7.67], [4.15, 8.31, 10.71], [6.23, 10.38, 10.8], [6.24, 10.34, 13.77], [4.16, 8.3, 13.7], [4.2, 8.32, 16.62], [6.34, 10.32, 16.86], [7.73, 0.07, 30.72], [4.7, 12.33, 30.73], [2.06, 12.43, 30.04], [0.88, 2.31, 29.33], [3.23, 10.08, 29.34], [3.44, 2.05, 28.82], [4.6, 12.13, 27.97], [7.81, 0.27, 27.97], [2.05, 12.43, 27.16], [0.91, 2.41, 26.56], [3.21, 10.0, 26.57], [3.44, 2.05, 25.87], [7.82, 0.31, 25.12], [4.6, 12.09, 25.12], [2.06, 12.43, 24.36], [3.23, 10.05, 23.7], [0.89, 2.35, 23.7], [3.45, 2.06, 22.97], [7.85, 0.3, 22.26], [4.58, 12.1, 22.26], [2.06, 12.43, 21.59], [0.99, 2.33, 20.93], [3.13, 10.06, 20.92], [3.52, 2.08, 19.92], [4.58, 11.94, 19.34], [7.85, 0.47, 19.34], [2.06, 12.44, 18.85], [2.19, 4.22, 30.72], [7.47, 4.02, 30.73], [4.83, 4.12, 30.04], [3.65, 6.47, 29.33], [6.0, 1.78, 29.34], [6.21, 6.2, 28.82], [7.37, 3.83, 27.97], [2.28, 4.42, 27.97], [4.82, 4.13, 27.16], [3.68, 6.56, 26.56], [5.97, 1.69, 26.57], [6.21, 6.2, 25.87], [2.28, 4.46, 25.12], [7.37, 3.79, 25.12], [4.82, 4.12, 24.36], [6.02, 1.73, 23.68], [3.64, 6.52, 23.68], [6.21, 6.2, 22.99], [2.3, 4.45, 22.24], [7.39, 3.77, 22.28], [4.84, 4.12, 21.62], [3.63, 6.56, 20.89], [6.02, 1.73, 20.91], [6.2, 6.23, 20.17], [7.61, 3.48, 19.4], [2.58, 4.66, 19.21], [5.19, 4.14, 18.94], [4.96, 8.38, 30.72], [1.93, 8.18, 30.73], [7.6, 8.28, 30.04], [6.41, 10.62, 29.33], [0.46, 5.93, 29.34], [0.67, 10.35, 28.82], [1.84, 7.98, 27.97], [5.05, 8.57, 27.97], [7.59, 8.28, 27.16], [6.45, 10.71, 26.56], [0.44, 5.84, 26.57], [0.68, 10.35, 25.87], [5.05, 8.61, 25.12], [1.83, 7.94, 25.12], [7.59, 8.28, 24.36], [0.48, 5.88, 23.67], [6.4, 10.66, 23.68], [0.66, 10.35, 22.97], [5.03, 8.64, 22.27], [1.81, 7.95, 22.25], [7.59, 8.28, 21.62], [6.4, 10.67, 20.91], [0.47, 5.84, 20.88], [0.61, 10.33, 19.92], [1.55, 7.75, 19.23], [4.82, 8.92, 19.39], [7.25, 8.28, 18.93]], "relaxed_positions_A": [[2.07, 2.08, 7.97], [8.3, 0.01, 7.67], [0.0, 0.0, 10.71], [2.08, 2.08, 10.8], [2.06, 2.05, 13.73], [8.28, 0.0, 13.63], [8.21, 0.04, 16.47], [2.06, 1.95, 16.73], [2.07, 6.24, 7.97], [8.3, 4.16, 7.67], [0.0, 4.15, 10.71], [2.08, 6.23, 10.8], [2.08, 6.23, 13.68], [8.3, 4.15, 13.73], [8.33, 4.14, 16.7], [2.08, 6.23, 16.57], [2.07, 10.39, 7.97], [8.3, 8.31, 7.67], [0.0, 8.31, 10.71], [2.08, 10.38, 10.8], [2.09, 10.41, 13.73], [0.0, 8.3, 13.58], [0.18, 8.31, 16.38], [2.09, 10.48, 16.73], [6.23, 2.08, 7.97], [4.15, 0.01, 7.67], [4.15, 0.0, 10.71], [6.23, 2.08, 10.8], [6.23, 2.11, 13.74], [4.18, 12.45, 13.63], [4.25, 12.4, 16.48], [6.13, 2.16, 16.81], [6.23, 6.24, 7.97], [4.15, 4.16, 7.67], [4.15, 4.15, 10.71], [6.23, 6.23, 10.8], [6.23, 6.23, 13.76], [4.15, 4.15, 13.59], [3.97, 4.13, 16.39], [6.23, 6.22, 16.94], [6.23, 10.39, 7.97], [4.15, 8.31, 7.67], [4.15, 8.31, 10.71], [6.23, 10.38, 10.8], [6.23, 10.34, 13.74], [4.16, 8.3, 13.72], [4.14, 8.31, 16.67], [6.32, 10.29, 16.81], [7.72, 0.07, 30.75], [4.7, 12.33, 30.76], [2.06, 12.43, 30.07], [0.88, 2.32, 29.36], [3.23, 10.09, 29.36], [3.44, 2.05, 28.85], [4.6, 12.13, 28.0], [7.81, 0.27, 28.0], [2.05, 12.43, 27.19], [0.91, 2.41, 26.59], [3.2, 10.0, 26.6], [3.44, 2.05, 25.9], [7.81, 0.31, 25.15], [4.6, 12.09, 25.15], [2.06, 12.43, 24.39], [3.23, 10.03, 23.71], [0.88, 2.37, 23.7], [3.46, 2.06, 22.98], [7.85, 0.32, 22.27], [4.56, 12.09, 22.27], [2.06, 12.43, 21.65], [1.0, 2.33, 20.94], [3.12, 10.07, 20.94], [3.5, 2.09, 20.0], [4.56, 11.93, 19.38], [7.86, 0.48, 19.37], [2.06, 12.44, 18.91], [2.19, 4.23, 30.75], [7.47, 4.03, 30.76], [4.83, 4.13, 30.07], [3.65, 6.47, 29.36], [6.0, 1.78, 29.36], [6.21, 6.2, 28.85], [7.37, 3.83, 28.0], [2.28, 4.42, 28.0], [4.82, 4.13, 27.19], [3.68, 6.56, 26.59], [5.97, 1.69, 26.6], [6.21, 6.2, 25.9], [2.28, 4.46, 25.15], [7.37, 3.79, 25.15], [4.82, 4.13, 24.39], [6.02, 1.72, 23.69], [3.63, 6.53, 23.67], [6.21, 6.2, 23.02], [2.3, 4.47, 22.23], [7.36, 3.77, 22.28], [4.82, 4.14, 21.66], [3.63, 6.56, 20.86], [6.0, 1.71, 20.91], [6.19, 6.24, 20.19], [7.57, 3.49, 19.45], [2.53, 4.66, 19.16], [5.16, 4.13, 19.0], [4.96, 8.38, 30.75], [1.93, 8.18, 30.76], [7.59, 8.28, 30.07], [6.41, 10.62, 29.36], [0.46, 5.94, 29.36], [0.67, 10.36, 28.85], [1.84, 7.98, 28.0], [5.04, 8.58, 28.0], [7.59, 8.28, 27.19], [6.45, 10.71, 26.59], [0.44, 5.85, 26.6], [0.67, 10.36, 25.9], [5.05, 8.61, 25.15], [1.83, 7.94, 25.15], [7.59, 8.28, 24.39], [0.48, 5.87, 23.67], [6.39, 10.68, 23.7], [0.65, 10.35, 22.98], [5.05, 8.64, 22.28], [1.8, 7.94, 22.24], [7.59, 8.27, 21.65], [6.42, 10.69, 20.91], [0.46, 5.85, 20.85], [0.62, 10.34, 20.0], [1.58, 7.76, 19.18], [4.86, 8.89, 19.45], [7.28, 8.32, 19.0]], "largest_force_eV_per_A": 0.024}, "run_times": ["structure search with the learned potential PET-MAD and D3 (129 atoms): 152 s on 16 vCPUs (Intel Xeon).", "r²SCAN+rVV10 relaxation of a slab in our DFT code, 5 runs (48 to 129 atoms): 24 to 265 s each on 16 vCPUs (AMD EPYC).", "r²SCAN+rVV10 single point of a slab in our DFT code, 2 runs (129 atoms): 181 to 249 s each on 60 vCPUs (AMD EPYC, Intel Xeon).", "r²SCAN+rVV10 single point of a slab in our DFT code, 3 runs (48 to 81 atoms): 24 to 160 s each on 16 vCPUs (AMD EPYC)."]}